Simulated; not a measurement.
{"formula": "TaRh3", "space_group": "Pm-3m", "property": "vacancy", "of": {"defect": "Rh vacancy", "charge": 0}, "method": {"name": "r²SCAN supercell, relaxed in a fixed cell", "program": "dft", "known_error": "In 25 pure metals the vacancy's energy was 0.3 eV from the measured one on average and up to 1.1 eV off; no alloy or metallic compound was checked, and of magnetic compounds only two oxides, whose O vacancies were 0.3 and 0.9 eV too high."}, "notes": ["It is in a supercell of 48 atoms that repeats every 9.5 Å.", "In the compound the chemical potential of Rh is at most its element's, and wherever it is lower, the vacancy costs less by as much.", "The values leave out spin–orbit coupling."], "values": {"formation_energy_with_its_atom_put_in_its_element_eV": 2.98, "the_same_with_no_atom_moved_eV": 3.06, "element_as": "fcc Rh (space group Fm-3m)", "change_of_net_moment_muB": 0.0}, "structure": {"cell": {"a": 3.864}, "sites": [["Ta", "1a", 0, 0, 0], ["Rh", "3c", 0, 0.5, 0.5]], "relaxed_in": "r²SCAN", "starting_structure": "a measured one from the Crystallography Open Database"}, "ground_state": {"method": "r²SCAN", "program": "dft", "energy_above_hull_meV_per_atom": 0, "magnetic_order": "none"}, "notes_on_the_results": {"notes": ["Relaxing moves the nearest atoms: 4 Ta by 0.06 Å inwards on average; 8 Rh by 0.02 Å inwards on average.", "A learned potential (PET-OMat) gave DFT its first guess, and found no other low minimum by pushing the atoms around this vacancy."]}, "run_times": {"this_property": ["The learned potential PET-OMat, relaxations of a supercell with a vacancy (47 atoms, 1 defect position): 21 s on 16 vCPUs (Intel Xeon).", "r²SCAN relaxation in a fixed cell, 2 runs (3×3×3 k-mesh, 4 steps): 1.7 min (47 atoms) and 1.9 min (48 atoms) on 16 vCPUs (AMD EPYC).", "r²SCAN single point, 4 runs (47 atoms): from 39 s (3×3×3 k-mesh) to 5.5 min (6×6×6 k-mesh) on 16 vCPUs (AMD EPYC), summing to 10 min.", "r²SCAN single point, 2 runs (4 atoms): 8 s (324 k-points) and 44 s (2,592 k-points) on 4 vCPUs (Intel Xeon).", "Together these used 3.8 vCPU-hours.", "Its runs, timed or not, include those on the perfect crystal, but not any shared ones behind its element's energy."]}}